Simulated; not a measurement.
{"property": "core-level binding energies and their shifts (XPS)", "surface": "Ru(0001), with a quarter layer of O in hcp hollows (2×2)", "species": "AsH3 (arsine), after a reaction on the surface. It is split into As (bonded to the surface's Ru) and 3 × H (bonded to the surface's Ru). Within the adsorbate 3 As–H bonds opened.", "structure_from": "r²SCAN+rVV10 in our DFT code relaxed it, after a search with a learned potential. That search was for the whole adsorbate and met this product on the way, so other products may lie lower, and the barrier to it wasn't calculated. In that functional it lies at -3.17 eV from the clean slab and the free adsorbate.", "series": ["Core levels of the products of the adsorption of the hydrides of Ge, As, Se and Br on Ru(0001), with a quarter layer of O in hcp hollows (2×2), changing the element", "Core levels of the products of the adsorption of the hydrides of group 15 on Ru(0001), with a quarter layer of O in hcp hollows (2×2), changing the element", "Core levels of the products of the adsorption of the compounds MH3 on Ru(0001), with a quarter layer of O in hcp hollows (2×2), changing the central atom M", "Core levels of the products of the adsorption of AsH3 on metals with adsorbed O, changing the metal, with its usual cover of O", "Core levels of the products of the adsorption of AsH3 on the metals, nitrides and oxides that meet in selective deposition, changing the surface", "Core levels of the products of the adsorption of AsH3 on Ru(0001), changing how the surface is ended"], "slab": "The slab was cut from the bulk crystal, with 4 atomic layers. The lowest 2 are held at the bulk's places. Here its cell has 64 Ru, 4 O, As and 3 H in all, on 1.01 nm², which makes 0.99 of the added species per nm².", "definition": "A binding energy is the energy that takes one electron out of that atom's core shell, with the other electrons relaxed and the nuclei held, as in the main line of an X-ray photoelectron spectrum (XPS). It counts from the Fermi level. For a shift from a gas, the clean face's work function is added. A shift is this line less the other, so that a positive one is a higher binding energy. Its initial-state part is the change in the depth of the shell's Kohn–Sham level without a hole, and its final-state part is the rest, which is negative where the hole is better screened. Satellites, multiplets and vibrations are left out.", "method": "Plane-wave PAW DFT in VASP 6.6.1, in r²SCAN, RPBE and PBEsol, all on that one structure, with a cutoff of 450 eV, real-space projectors, Gaussian smearing of 0.15 eV, a shifted 3×3 mesh, and the Coulomb kernel cut off across the vacuum. The PAW files are Ru, O, As_GW and H. Each energy is the difference of two self-consistent total energies, with and without the hole (ΔSCF). The hole is spherical and has no spin, and the rest of the core is frozen. The runs have no spin. The electron goes to the Fermi level. Our own classical correction, for a charge and its mirror image with the calculated dipole, takes out the repulsion of the hole's periodic images. Charges are Bader's, from critic2, and count the hole's own. They're only a rough guide to a shift, since a hole makes its atom's basin swell, and the border between two atoms of one element moves easily. So a species' gain of Bader electrons overstates what the hole draws from the slab, most of all where its atom is bonded to the surface. A bond here is a distance within about 0.4 Å of the sum of two covalent radii.", "scale": "The calculation gives only differences, so each functional is made to match one measured line of each element, which no shift depends on: As 3d5/2 at 41.7 eV from the Fermi level in arsenic (as given by the X-Ray Data Booklet); Ru 3d5/2 at 280 eV from the Fermi level in ruthenium (as given by the X-Ray Data Booklet).", "known_errors": "Our lab check was on faces of metals, clean and with atoms or small molecules. r²SCAN missed 19 measured shifts of the substrate's own top atoms by 0.07 eV on average, or 20% of their mean size (RPBE by 0.06 eV and PBEsol by 0.06 eV), and by 0.1 at most, and had the right sign in 15 of the 15 of 0.2 eV or more. It missed 34 binding energies by 0.20 eV on average, or 0.05% (RPBE by 0.26 eV and PBEsol by 0.27 eV), and by 0.7 at most. In a change of those from one species or surface to another it missed by 0.29 eV, or 23% of the changes' mean size. That met our own marks. It had no case like this one, with such a species on this sort of substrate, so these values' errors may be larger. The scale of As is set in a metallic crystal, and carries over to other materials less well. On such scales r²SCAN's binding energies of gases were off from measurements by -0.1 to +0.1 eV for Sn, -1.2 to -0.3 eV for Ti, -1.1 to -0.3 eV for Cr, +0.3 to +0.4 eV for Fe and +0.2 to +0.9 eV for Co (at most 0.3%), and no other element was tested. A distance between such a line and another element's has that error too, and shifts between like compounds should be surer. On the molecules by which we chose the PAW files, r²SCAN's shifts differed on average from those of all-electron PySCF, whose whole core relaxes, by 0.07 eV for As (3%; 3 molecules; 0.03 eV in the final-state part alone) and 0.34 eV for Ru (5%; 3 molecules; 0.07 eV in the final-state part alone). In tests on Al, Cu or Ru, a line moved by 0.02 eV on average and 0.07 at most with the holes twice as far apart, at the same coverage (6 holes, in PBEsol); by 0.01 eV on average and 0.02 at most with a finer k-mesh (6 holes, in PBEsol); by 0.04 eV on average and 0.14 at most with a cutoff of 600 eV and exact projectors (6 holes, in r²SCAN). At the top of a tall species the holes' distance moved one by 0.11 eV. No thicker slab of a metal was tested. No shift of a surface species from a free molecule was checked against measurements, and such a one also has the error of the face's vacuum level. The lines are for this coverage, and include the field of the species in the other cells. In three PBEsol tests outside metals, a quarter of the coverage moved a line by 0.14 to 0.37 eV, or 14 to 27% of the species' change to the vacuum level. A line also depends on its structure: bonds 0.02 Å shorter moved one molecule's Hf 4f by 0.22 eV.", "not_calculated": "The lines of 1 further sort of atom in or beside the species.", "substrate": {"about": "Its own lines are of a hole in a supercell of 96 atoms of the bulk crystal, at the slab's calculated lattice. The scales' crystals have lattices of their own, so even a pure metal's line can differ a little from the one that sets its scale.", "binding_energy_eV": {"Ru 3d5/2": {"r²SCAN": 279.99, "RPBE": 280.0, "PBEsol": 279.99}}, "clean_face's_work_function_eV": {"r²SCAN": 5.21, "RPBE": 5.02, "PBEsol": 5.3}, "work_function_with_the_species_in_r²SCAN_eV": 5.23}, "lines": [{"line": "As 3d5/2", "atom": "As1", "which_is": "As, bonded to 3 Ru of the surface", "atoms_like_it_with_itself": 1, "bond_lengths_ang": {"surface Ru": [2.4, 2.42, 2.46]}, "height_over_the_clean_face's_outermost_heavy_atom_ang": 0.8, "binding_energy_eV": {"r²SCAN": 40.29, "RPBE": 40.45, "PBEsol": 40.48}, "shifts": [{"from": "free AsH3's As bonded to 3 H", "eV": {"r²SCAN": -3.45, "RPBE": -3.45, "PBEsol": -3.11}, "initial-state_part_in_r²SCAN_eV": 0.9, "final-state_part_in_r²SCAN_eV": -4.35}], "in_r²SCAN": {"bader_charge_without_and_with_the_hole_e": [0.17, -0.14], "species'_gain_of_bader_electrons_with_the_hole": 1.32, "correction_for_the_hole's_images_already_included_eV": 0.0}}, {"line": "Ru 3d5/2", "atom": "Ru2", "which_is": "surface Ru bonded to H, O and 9 Ru, and to As of the species", "atoms_like_it_with_itself": 2, "bond_lengths_ang": {"H": [1.81], "O": [2.06], "Ru": "2.66 to 2.82", "species As": [2.46]}, "height_over_the_clean_face's_outermost_heavy_atom_ang": -1.0, "binding_energy_eV": {"r²SCAN": 280.06, "RPBE": 280.05, "PBEsol": 280.03}, "shifts": [{"from": "the substrate's own line", "eV": {"r²SCAN": 0.06, "RPBE": 0.05, "PBEsol": 0.04}, "initial-state_part_in_r²SCAN_eV": 0.09, "final-state_part_in_r²SCAN_eV": -0.03}], "in_r²SCAN": {"bader_charge_without_and_with_the_hole_e": [0.23, -0.09], "correction_for_the_hole's_images_already_included_eV": 0.0}}, {"line": "Ru 3d5/2", "atom": "Ru3", "which_is": "surface Ru bonded to 2 H, O and 9 Ru", "atoms_like_it_with_itself": 1, "bond_lengths_ang": {"H": [1.93, 1.94], "O": [2.01], "Ru": "2.62 to 2.80"}, "height_over_the_clean_face's_outermost_heavy_atom_ang": -1.1, "binding_energy_eV": {"r²SCAN": 280.0, "RPBE": 280.0, "PBEsol": 279.99}, "shifts": [{"from": "the substrate's own line", "eV": {"r²SCAN": 0.01, "RPBE": 0.0, "PBEsol": -0.01}, "initial-state_part_in_r²SCAN_eV": 0.13, "final-state_part_in_r²SCAN_eV": -0.12}], "in_r²SCAN": {"bader_charge_without_and_with_the_hole_e": [0.33, 0.01], "correction_for_the_hole's_images_already_included_eV": 0.0}}, {"line": "Ru 3d5/2", "atom": "Ru4", "which_is": "surface Ru bonded to H and 9 Ru, and to As of the species", "atoms_like_it_with_itself": 1, "bond_lengths_ang": {"H": [1.78], "Ru": "2.61 to 2.76", "species As": [2.4]}, "height_over_the_clean_face's_outermost_heavy_atom_ang": -1.1, "binding_energy_eV": {"r²SCAN": 279.63, "RPBE": 279.64, "PBEsol": 279.62}, "shifts": [{"from": "the substrate's own line", "eV": {"r²SCAN": -0.37, "RPBE": -0.36, "PBEsol": -0.37}, "initial-state_part_in_r²SCAN_eV": -0.37, "final-state_part_in_r²SCAN_eV": 0.0}], "in_r²SCAN": {"bader_charge_without_and_with_the_hole_e": [-0.01, -0.32], "correction_for_the_hole's_images_already_included_eV": 0.0}}, {"line": "Ru 3d5/2", "atom": "Ru5", "which_is": "surface Ru bonded to H and 9 Ru", "atoms_like_it_with_itself": 2, "bond_lengths_ang": {"H": [1.88], "Ru": "2.56 to 2.72"}, "height_over_the_clean_face's_outermost_heavy_atom_ang": -1.2, "binding_energy_eV": {"r²SCAN": 279.53, "RPBE": 279.54, "PBEsol": 279.55}, "shifts": [{"from": "the substrate's own line", "eV": {"r²SCAN": -0.47, "RPBE": -0.45, "PBEsol": -0.44}, "initial-state_part_in_r²SCAN_eV": -0.39, "final-state_part_in_r²SCAN_eV": -0.08}], "in_r²SCAN": {"bader_charge_without_and_with_the_hole_e": [0.05, -0.24], "correction_for_the_hole's_images_already_included_eV": 0.0}}], "agreement_of_the_functionals": {"shifts_whose_sign_they_agree_on": 3, "shifts_whose_sign_they_disagree_on": 0, "other_shifts_within_0.1_eV_of_zero_in_one_or_more": 2, "their_mean_span": "0.08 eV, or 9% of the shifts' mean size"}, "clean_face's_top_atoms'_binding_energies_in_r²SCAN_eV": ["Ru bonded to O and 9 Ru, 1.1 Å deep: 280.10", "Ru bonded to 9 Ru, 1.2 Å deep: 279.49", "Ru bonded to 12 Ru, 3.2 Å deep: 280.20"], "structure": {"about": "In Å, with z along the outward normal. The atoms with lines are numbered, and the rest of the species and the slab's nearest atoms follow.", "cell_ang": [[10.788, 0.0, 0.0], [-5.394, 9.343, 0.0], [0.0, 0.0, 19.0]], "atoms": ["As1 0.00 0.00 0.00", "Ru2 -1.49 -0.72 -1.81", "Ru3 -2.81 1.59 -1.89", "Ru4 1.22 -0.72 -1.94", "Ru5 -4.19 -0.75 -2.01", "H 1.30 -2.16 -0.89", "H -2.88 -0.04 -0.87", "H -1.41 2.47 -0.87", "O -4.26 2.42 -0.77", "O -1.52 -2.49 -0.75", "Ru -0.15 1.60 -1.81", "Ru -4.18 -2.32 -4.04", "Ru -5.55 0.05 -4.03", "Ru -2.80 0.05 -4.02", "Ru -0.15 0.05 -4.03", "Ru 2.59 0.05 -4.04", "Ru -1.47 2.35 -4.03", "Ru 1.22 -2.33 -4.03", "Ru -4.17 2.37 -4.07", "Ru -5.43 -3.12 -1.95", "Ru -6.87 -0.66 -1.94", "Ru 2.66 1.56 -1.94", "Ru -5.61 1.55 -1.94", "Ru -2.91 -3.13 -1.95", "Ru -1.48 3.96 -2.02", "Ru 2.52 -3.14 -1.91", "Ru -1.48 -2.29 -4.07", "Ru -0.07 -3.16 -1.92", "Ru -4.18 4.01 -1.95"]}, "run_times": ["the ground state of a slab in VASP, in PBEsol and then RPBE and then r²SCAN (72 atoms): 1,315 s on 16 vCPUs (AMD EPYC).", "a core hole of a slab in VASP, in PBEsol and then RPBE and then r²SCAN, 5 runs (72 atoms): 1,125 to 3,863 s each on 16 vCPUs (AMD EPYC, Intel Xeon)."]}